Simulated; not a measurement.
{"formula": "CrFe2Ir", "space_group": "I4/mmm", "property": "relaxed structure and formation energy", "method": {"name": "r²SCAN", "program": "dft", "known_error": "On magnetic metals in our tests, it missed measured formation enthalpies by 0.08 eV per atom and volumes by 2% on average. Its competing phases and elements may have used any of our builds. Put on one zero, their energies agreed within 0.13 meV per atom in nine of ten, but about one magnetic run in fifty ended in another state."}, "notes": ["A learned potential took the relaxation's first steps, and DFT finished it. No distortion of lower symmetry was looked for, except any that an order of spins or orbitals brings, so the crystal may be unstable against one.", "The values with spin–orbit coupling rest on a further run, with no atom moved and the spins started along c. All the others leave it out.", "The hull is built from a list of measured and predicted phases of these elements, in the same method. Most of those were relaxed by a learned potential and then loosely by DFT, which in a few left the potential's cell as it was.", "In our tests the cohesive energies of 22 transition metals missed by 0.4 eV per atom on average, and a compound carries its elements' errors in proportion.", "The states at the Fermi level are averaged over about 0.1 eV.", "The formation energy is relative to antiferromagnetic bcc Cr, ferromagnetic bcc Fe and fcc Ir.", "Our list of phases has no other structure of this formula, so none was compared.", "r²SCAN puts the magnetic metals Cr, Fe and Co too low in energy beside many of their compounds, so one that has been made can seem unstable, most of all where that element is among its competing phases. In our tests, the formation energies of CoSb, Co₂P, Zr₂Co, HfCo₂, FeGe, FeSi and Cr₃Si lay about 0.1 to 0.2 eV per atom above measured ones, but those of Pt's alloys with Cr or Fe (CrPt₃, FePt, FePt₃ and Fe₃Pt) lay about as far below.", "r²SCAN can give a metal moments that are too large, or that the real one lacks, and can choose the wrong order."], "values": {"formation_energy_eV_per_atom": -0.08, "energy_above_hull_meV_per_atom": 71, "cohesive_energy_eV_per_atom": 5.07, "band_gap_eV": 0.0, "states_at_fermi_level_per_eV_per_atom": 0.78, "unenhanced_sommerfeld_coefficient_mJ_per_K2_per_mol_of_atoms": 1.84, "density_g_per_cm3": 11.35, "volume_Å3_per_atom": 13.01, "magnetic_order": "ferrimagnetic", "kind_of_order_is_decided_in_this_method": true, "net_moment_μB_per_formula_unit": 2.92, "formation_energy_with_spin_orbit_eV_per_atom": -0.078, "band_gap_with_spin_orbit_eV": 0.0, "states_at_fermi_level_with_spin_orbit_per_eV_per_atom": 0.82, "dimensions_of_bonding": 3, "is_polar": false, "nearest_neighbours_Å": {"Cr–Ir": 2.64, "Fe–Fe": 2.64}, "neighbours": {"Cr": "4 Ir at 2.64 Å and 8 Fe at 2.64 Å [cuboctahedron]", "Fe": "4 Fe at 2.64 Å, 4 Cr at 2.64 Å and 4 Ir at 2.64 Å [cuboctahedron]", "Ir": "4 Cr at 2.64 Å and 8 Fe at 2.64 Å [cuboctahedron]"}, "shortest_distances_of_other_pairs_Å": {"Cr–Cr": 3.73, "Ir–Ir": 3.73}, "lowest_mixture_of_other_formulas": [{"formula": "Fe3Ir", "space_group": "P4/mmm", "share_of_atoms": 0.667, "formation_energy_eV_per_atom": -0.164, "structure_is_by_analogy": true}, {"formula": "CrIr", "space_group": "Pmma", "share_of_atoms": 0.167, "formation_energy_eV_per_atom": -0.249, "structure_is_by_analogy": true}, {"formula": "Cr", "share_of_atoms": 0.167}], "energy_above_that_mixture_meV_per_atom": 71}, "structure": {"cell": {"a": 3.732, "c": 7.475}, "sites": [["Cr", "2a", 0, 0, 0], ["Fe", "4d", 0, 0.5, 0.25], ["Ir", "2b", 0, 0, 0.5]], "relaxed_in": "r²SCAN", "before_relaxation": {"source": "a calculated one from the Alexandria database", "space_group": "I4/mmm", "cell": {"a": 3.682, "c": 7.433}, "sites": [["Cr", "2a", 0, 0, 0], ["Fe", "4d", 0, 0.5, 0.25], ["Ir", "2b", 0, 0, 0.5]]}}, "run_times": {"relaxation_and_ground_state": ["The learned potential PET-OMat, first guess at the structure, which DFT may not use (4 atoms): 10 s on 4 vCPUs (Intel Xeon).", "r²SCAN single point (4 atoms, 200 k-points, spin-polarised): 79 s on 4 vCPUs (Intel Xeon).", "r²SCAN relaxation (4 atoms, 800 k-points, spin-polarised, 6 steps): 16 s on 4 vCPUs (AMD EPYC).", "r²SCAN relaxation, 4 runs (spin-polarised): from 10 s (8 atoms, 384 k-points, 7 steps) to 17 s (8 atoms, 384 k-points, 8 steps) on 16 vCPUs, summing to 53 s.", "r²SCAN single point, 12 runs: from 5 s (4 atoms, 600 k-points, light settings) to 41 s (8 atoms, 300 k-points, spin-polarised, light settings) on 4 vCPUs, summing to 3.9 min.", "r²SCAN single point (8 atoms, 900 k-points, spin-polarised): 15 s on 16 vCPUs (Intel Xeon).", "r²SCAN single point with band energies (4 atoms, 3,888 k-points, bands at 336 k-points, spin-polarised): 10 s on 16 vCPUs (AMD EPYC).", "r²SCAN single point with density of states (4 atoms, 3,456 k-points, spin-polarised): 9 s on 16 vCPUs (AMD EPYC).", "r²SCAN+SOC single point with density of states (4 atoms, 3,456 k-points): 20 s on 16 vCPUs (AMD EPYC).", "Together these used 51 vCPU-minutes."]}}